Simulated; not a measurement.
{"title": "First ligand exchange, on chlorinated α-Al₂O₃(0001), with 5.1 terminal Cl and 5.1 bridging OH per nm²: SiH₂Cl₂ binds at O–H and loses Cl as HCl", "sort": "first ligand exchange", "process": "Steps of this sort occur in a precursor's half-cycle of atomic layer deposition. These molecules and this surface are one of many combinations that were calculated for comparison, and need not be a working process.", "equation": "O–H* + SiH₂Cl₂ → O–SiH₂Cl* + HCl", "notation": "A star marks what is bound to the surface.", "surface": "chlorinated α-Al₂O₃(0001), with 5.1 terminal Cl and 5.1 bridging OH per nm²", "molecules": ["SiH₂Cl₂, dichlorosilane (DCS)", "HCl, hydrogen chloride"], "series": [{"series": "on several surfaces: SiH₂Cl₂ binds at X–H and loses Cl as HCl", "what_changes": "the surface", "here": "chlorinated α-Al₂O₃(0001), with 5.1 terminal Cl and 5.1 bridging OH per nm²"}, {"series": "on chlorinated α-Al₂O₃(0001), with 5.1 terminal Cl and 5.1 bridging OH per nm²: SiH₂L₂ binds at O–H and loses L as HL", "what_changes": "the ligand L", "here": "Cl"}, {"series": "on chlorinated α-Al₂O₃(0001), with 5.1 terminal Cl and 5.1 bridging OH per nm²: a precursor of Si binds at O–H and loses Cl as HCl", "what_changes": "the rest of the precursor", "here": "SiH₂Cl₂"}], "method": {"slab": "The slab was cut from the bulk crystal, with 4 Al–O₃–Al layers, of which the lowest is held. One HCl was split at each outer Al. Its back has the same ending, which is held too. The cell has r²SCAN+rVV10's own lattice constants. For this record DFT relaxed all but the 49 held atoms of the slab's 168 (Al₅₆H₁₄O₈₄Cl₁₄), in a periodic cell of 12.58 by 12.58 Å at 120° (1.37 nm²) that is 30 Å high. Any DFT that went into making the slab beforehand, as for its lattice constants, was done in our DFT code, another plane-wave PAW code.", "dft": "Plane-wave PAW DFT in VASP 6.6.1, with a cutoff of 500 eV, the Γ point alone, Gaussian smearing of 0.01 eV and a dipole correction. Each gas is one molecule in a box, at the same cutoff. The PAW datasets are VASP's Al, Cl_h, H_GW, O_GW_new and Si, whose projectors are applied in real space on slabs. Structures were converged on r²SCAN+rVV10's own forces, to 0.03 eV/Å unless a doubt says otherwise, by our optimiser, in which a learned potential only chooses the next point. Each energy is then a single point from a fresh start, with its total moment held at a whole number. Where a closed shell on a slab had orbitals that polarise easily, or a narrow gap, a start with opposed moments was tried too, and a triplet if that won, if the gap was narrow or, in r²SCAN+rVV10, if one atom had filled and empty levels close together. A molecule with a small gap was tried at other total moments. Other methods began from r²SCAN+rVV10's moments, and on a slab kept an open shell's total. The lowest state is given, and that search can miss a lower one. The values in HSE06-D3(BJ), rev-vdW-DF2 and RPBE are such single points on r²SCAN+rVV10's structures, and not those methods' own minima or saddles. RPBE has no dispersion term, so can put a state that dispersion binds, as it does a large adsorbed molecule, far too high. Short launches in RPBE start each run, seed its spins, and print the charges of r²SCAN+rVV10's orbitals, which they then hold still. Their energies and forces, of which VASP can warn, aren't used.", "search": "Paths were searched with the potential PET-MAD (PET-MAD-S 1.6, learned from r²SCAN without spin), with D3(BJ) added. From 6 choices of reacting atoms it relaxed 224 poses with the bonds half made, tried to climb from 34 of them to saddles, and drove the bonds from 20 other starts, and found 34 paths, repeats included. The choices were of these sorts: at an OH bonded to three Al, with that group's own hydrogen; at an O atom bonded to three Al, with the proton of a neighbour, an OH bonded to three Al. A second learned potential made 150 further searches for saddles and relaxed 200 poses of the adsorbed gas. 3 of the lowest paths were then tried in DFT. The record gives one that runs downhill from the gas if there is one, and otherwise the lowest, preferring those without side reactions. Each saddle has a negative curvature in DFT, and was followed down on both sides. A lower path, or another reaction altogether, may exist. Any barrier between the gas and the path's start wasn't searched for in DFT.", "zero_point_terms": "They are harmonic, from the vibrations of 13 atoms at and around the reacting bonds, with all the others held. Each is for r²SCAN+rVV10's own states, and needn't suit a method whose value is between others. DFT's are from central differences of 0.03 Å, which soften the turning of an X–H, so that a free H₂'s or HF's reads up to about 200i cm⁻¹. "}, "known_errors": ["This sort of step missed our check against measurements. Against 4 measured apparent activation energies, of silanes with silica's OH and of water with Al–CH₃, with zero-point terms added, r²SCAN+rVV10 was off by 0.27 eV on average (31% of their mean size), and too low in 2. On the same structures the error was 0.26 eV (30%) in HSE06-D3(BJ), 0.28 eV (33%) in rev-vdW-DF2, 0.48 eV (56%) in RPBE. Of 5 differences over 0.3 eV between those cases, r²SCAN+rVV10 had the right sign in 3, and was off by 0.45 eV (55%) on average. One reference was measured in supercritical CO₂, and one is our slope through two measured rates. No barrier of a metal precursor, or on a nitride, was checked. As a rough test of energies, one molecule's ligand exchanges in r²SCAN+rVV10 released this share of a whole cycle's measured heat, which includes the film's condensation: 72% for Al₂O₃. These checks, and any counts of repeated searches, are from calculations in our DFT code, another code. On our DFT code's structures for 81 cases, VASP's barriers and energies differed from that code's by a mean 0.016 eV in r²SCAN+rVV10 (1.4% of their mean size), by 0.009 eV or less in HSE06-D3(BJ) and RPBE (under 1%), and by 0.031 eV in rev-vdW-DF2 (3%). In the 38 quickest of 64 cases that were repeated whole, r²SCAN+rVV10's values differed by a median 0.013 eV (1%). But three of those searches ended with another path or site, and had values up to fourfold, or 1.5 eV, apart.", "In 97 random steps of this kind, searched with one potential, a second search with twice the tries found a path more than 0.1 eV lower, or one with no barrier, in 16, where barriers averaged 0.9 eV. Three slower ones hadn't ended, and neither search can find a mechanism that wasn't among its routes.", "In our DFT code, a finer k-mesh moved barriers and reaction energies by under 0.01 eV on average (under 1%), and by 0.17 eV at most.", "Energies are electronic ones, extrapolated to no smearing, with no zero-point, thermal or entropy terms and no spin–orbit coupling. They hold for this slab and coverage, and the slab's size wasn't varied for this case."], "reacting_bonds": {"site_and_mechanism": "at an O atom bonded to three Al, with the proton of a neighbour, an OH bonded to three Al", "bonds_to_form": ["H161–Cl172", "Si169–O137"], "bonds_to_break": ["O143–H161", "Si169–Cl172"]}, "outcome": "Two saddles were found on the path.", "values": [{"quantity": "barrier", "definition": "The energy of saddle 1 less that of the adsorbed complex. It's the path's largest rise from a minimum to a later saddle. The path itself starts 0.09 eV above the latter, and no barrier between those two was calculated.", "eV": {"r²SCAN+rVV10": 2.1, "HSE06-D3(BJ)": 2.03, "rev-vdW-DF2": 1.95, "RPBE": 2.8}, "agreement": "The slab's 3 methods with dispersion span 0.15 eV, or 7% of r²SCAN+rVV10's value.", "zero_point_term_to_add_eV": {"r²SCAN+rVV10": -0.02}}, {"quantity": "saddle's energy from the gas", "definition": "The energy of saddle 1 less that of the reactants apart. It's negative where the saddle lies below the gas's level.", "eV": {"r²SCAN+rVV10": 1.85, "HSE06-D3(BJ)": 1.69, "rev-vdW-DF2": 1.72, "RPBE": 3.26}, "agreement": "The slab's 3 methods with dispersion agree on the sign, and span 0.16 eV, or 9% of r²SCAN+rVV10's value. RPBE, without dispersion, has the same sign as r²SCAN+rVV10.", "zero_point_term_to_add_eV": {"r²SCAN+rVV10": 0.01}}, {"quantity": "reverse barrier, out of an earlier well", "definition": "The energy of saddle 1 less that of intermediate 1. It's the largest such rise on the way back from the path's end. In RPBE, another of the path's saddles or minima gives a larger value, which is the one given. Intermediate 1 comes before the step's own change is complete, and from the path's end back to it the largest rise is only 0.19 eV in r²SCAN+rVV10.", "eV": {"r²SCAN+rVV10": 0.42, "HSE06-D3(BJ)": 0.43, "rev-vdW-DF2": 0.38, "RPBE": 0.45}, "agreement": "The slab's 3 methods with dispersion span 0.05 eV, or 12% of r²SCAN+rVV10's value.", "zero_point_term_to_add_eV": {"r²SCAN+rVV10": -0.04}}, {"quantity": "largest rise", "definition": "Each method's own largest rise from one state to a later one, between the reactants and the products, among the states that it calculated. In r²SCAN+rVV10 it's from the adsorbed complex to saddle 1.", "eV": {"r²SCAN+rVV10": 2.1, "HSE06-D3(BJ)": 2.03, "rev-vdW-DF2": 1.95, "RPBE": 3.26}, "agreement": "The slab's 3 methods with dispersion span 0.15 eV, or 7% of r²SCAN+rVV10's value.", "zero_point_term_to_add_eV": {"r²SCAN+rVV10": -0.02}}, {"quantity": "adsorption energy", "definition": "The energy of the adsorbed complex less that of the reactants apart. It's negative where the gas binds, before it reacts. Only places near the reacting sites were searched.", "eV": {"r²SCAN+rVV10": -0.25, "HSE06-D3(BJ)": -0.35, "rev-vdW-DF2": -0.23, "RPBE": 0.46}, "agreement": "The slab's 3 methods with dispersion agree on the sign, and span 0.12 eV, or 48% of r²SCAN+rVV10's value. RPBE, without dispersion, has the opposite sign to r²SCAN+rVV10.", "zero_point_term_to_add_eV": {"r²SCAN+rVV10": 0.02}}, {"quantity": "reaction energy", "definition": "The energy of the products apart less that of the reactants apart. It's negative where the step releases energy. The surface after was relaxed from this path's end, and may not be in its lowest form.", "eV": {"r²SCAN+rVV10": 1.78, "HSE06-D3(BJ)": 1.61, "rev-vdW-DF2": 1.67, "RPBE": 2.52}, "agreement": "The slab's 3 methods with dispersion agree on the sign, and span 0.17 eV, or 10% of r²SCAN+rVV10's value. RPBE, without dispersion, has the same sign as r²SCAN+rVV10.", "zero_point_term_to_add_eV": {"r²SCAN+rVV10": -0.1}}, {"quantity": "reaction energy to the lowest product found", "definition": "The same equation's energy, to the lowest product of a separate search over sites and conformers, which a learned potential proposed and DFT relaxed. No path to that product was calculated. This case's series take this value. Its route or site, before it relaxed: with the Si set on three O of the face's, in a search over the places beside its anchor. In it O145 is bonded to Si169, Al152, Al120 and Al116; Si169 is bonded to H170, H171, O145, O133, O134, Cl173 and Al116.", "eV": {"r²SCAN+rVV10": 0.9, "HSE06-D3(BJ)": 0.67, "rev-vdW-DF2": 0.76, "RPBE": 2.04}, "agreement": "The slab's 3 methods with dispersion agree on the sign, and span 0.23 eV, or 26% of r²SCAN+rVV10's value. RPBE, without dispersion, has the same sign as r²SCAN+rVV10."}, {"quantity": "reaction energy before anything leaves", "definition": "The energy of the path's end less that of the reactants apart.", "eV": {"r²SCAN+rVV10": 1.54, "HSE06-D3(BJ)": 1.38, "rev-vdW-DF2": 1.44, "RPBE": 2.81}, "agreement": "The slab's 3 methods with dispersion agree on the sign, and span 0.16 eV, or 10% of r²SCAN+rVV10's value. RPBE, without dispersion, has the same sign as r²SCAN+rVV10.", "zero_point_term_to_add_eV": {"r²SCAN+rVV10": -0.05}}, {"quantity": "desorption energy of what leaves", "definition": "The energy of the products apart less that of the path's end. It includes the surface's relaxation afterwards, and no barrier to it was searched for.", "eV": {"r²SCAN+rVV10": 0.24, "HSE06-D3(BJ)": 0.23, "rev-vdW-DF2": 0.23, "RPBE": -0.29}, "agreement": "The slab's 3 methods with dispersion agree on the sign, and span 0.01 eV, or 4% of r²SCAN+rVV10's value. RPBE, without dispersion, has the opposite sign to r²SCAN+rVV10.", "zero_point_term_to_add_eV": {"r²SCAN+rVV10": -0.06}}], "rate_constants": {"about": "log₁₀ of rates in s⁻¹ over one saddle at one site, by harmonic transition-state theory. Each takes its method's energies, and r²SCAN+rVV10's quantum vibrations of the atoms that the zero-point terms cover, with those under 50 cm⁻¹ raised to that. The spread is that of the methods with dispersion. It isn't the whole error, since tunnelling, other paths, anharmonic motion and the other atoms' entropy are left out. None is given where a barrier is too low for the theory, or from a molecule that the method binds by under 3kT. They haven't been checked against measurements, and aren't rates of growth or etching.", "tables": [{"of": "From the gas over saddle 1. It's for a free site and an ideal gas at 1 Torr, and holds while adsorbed molecules mostly desorb again. None is given where they would mostly fill the site.", "rates": [{"celsius": 100, "log10_per_second": {"r²SCAN+rVV10": -25.5, "HSE06-D3(BJ)": -23.3, "rev-vdW-DF2": -23.7, "RPBE": -44.5}, "spread_in_decades": 2.2}, {"celsius": 200, "log10_per_second": {"r²SCAN+rVV10": -20.1, "HSE06-D3(BJ)": -18.4, "rev-vdW-DF2": -18.7, "RPBE": -35.1}, "spread_in_decades": 1.7}, {"celsius": 300, "log10_per_second": {"r²SCAN+rVV10": -16.5, "HSE06-D3(BJ)": -15.1, "rev-vdW-DF2": -15.4, "RPBE": -28.9}, "spread_in_decades": 1.4}, {"celsius": 400, "log10_per_second": {"r²SCAN+rVV10": -14.0, "HSE06-D3(BJ)": -12.8, "rev-vdW-DF2": -13.0, "RPBE": -24.6}, "spread_in_decades": 1.2}]}, {"of": "From the adsorbed complex over saddle 1. The molecule can desorb instead, so this doesn't rank gases by how readily they react.", "rates": [{"celsius": 100, "log10_per_second": {"r²SCAN+rVV10": -16.9, "HSE06-D3(BJ)": -16.0, "rev-vdW-DF2": -14.8, "RPBE": null}, "spread_in_decades": 2.1}, {"celsius": 200, "log10_per_second": {"r²SCAN+rVV10": -10.9, "HSE06-D3(BJ)": -10.2, "rev-vdW-DF2": -9.3, "RPBE": null}, "spread_in_decades": 1.6}, {"celsius": 300, "log10_per_second": {"r²SCAN+rVV10": -7.1, "HSE06-D3(BJ)": -6.5, "rev-vdW-DF2": -5.7, "RPBE": null}, "spread_in_decades": 1.4}, {"celsius": 400, "log10_per_second": {"r²SCAN+rVV10": -4.4, "HSE06-D3(BJ)": -3.9, "rev-vdW-DF2": -3.2, "RPBE": null}, "spread_in_decades": 1.2}]}, {"of": "Backwards from intermediate 1 over saddle 1. In RPBE another saddle or minimum gives a larger rise, so there the step is probably slower.", "rates": [{"celsius": 100, "log10_per_second": {"r²SCAN+rVV10": 7.5, "HSE06-D3(BJ)": 7.4, "rev-vdW-DF2": 8.0, "RPBE": null}, "spread_in_decades": 0.6}, {"celsius": 200, "log10_per_second": {"r²SCAN+rVV10": 8.6, "HSE06-D3(BJ)": 8.6, "rev-vdW-DF2": 9.0, "RPBE": null}, "spread_in_decades": 0.4}, {"celsius": 300, "log10_per_second": {"r²SCAN+rVV10": 9.4, "HSE06-D3(BJ)": 9.3, "rev-vdW-DF2": 9.7, "RPBE": null}, "spread_in_decades": 0.4}, {"celsius": 400, "log10_per_second": {"r²SCAN+rVV10": 9.9, "HSE06-D3(BJ)": 9.9, "rev-vdW-DF2": 10.2, "RPBE": null}, "spread_in_decades": 0.3}]}]}, "notes": ["HSE06-D3(BJ)'s exact exchange is on VASP's coarser grid (PRECFOCK = Fast). "], "states": {"about": "All of these are r²SCAN+rVV10's, unless a key names another method. An atom's number is its place in the cell, and a bonded neighbour is any atom within about 1.3 times the sum of the covalent radii, which at a saddle can be a mere contact. Energies count from the surface before the step, with any arriving gas far away. An imaginary wavenumber is from DFT's curvature along a direction that the optimiser's model gave, so its size is roughly a lower limit. Stiff vibrations are the harmonic ones above 1300 cm⁻¹, of the atoms around the reacting bonds alone. A slab's gap and edges are those of the whole thin slab at its k-points, surface states and underside included, so they aren't the material's own. Where a molecule has no bound empty level, its LUMO is a state of its box. The dipole is the whole cell's, and is positive where its positive end is on top. Bader's charges are from VASP's smooth valence density, in basins that critic2 found, and in tests lay up to 0.23 e from those of our DFT code (about 6% of Si's, and 10% of H's). ", "in_order": [{"state": "the surface before the step", "is": "a minimum", "lengths_Å": {"O143–H161": 0.98}, "stiff_vibrations_per_cm": [3596], "bonded_neighbours_Å": {"O137": "Al154 1.74, Al121 1.78, Al115 1.88", "O143": "H161 0.98, Al148 1.84, Al121 1.92, Al119 2.11", "H161": "O143 0.98"}, "bader_charges_e": {"O137": -1.65, "O143": -1.55, "H161": 0.68}, "gap_eV": {"r²SCAN+rVV10": 5.96, "HSE06-D3(BJ)": 6.88}, "band_edges_from_the_vacuum_eV": {"r²SCAN+rVV10": {"highest_filled": -8.76, "lowest_empty": -2.81}, "HSE06-D3(BJ)": {"highest_filled": -9.46, "lowest_empty": -2.58}}, "dipole_e_Å": -0.01}, {"state": "the arriving gas", "is": "a molecule of SiH₂Cl₂", "lengths_Å": {"Si169–Cl172": 2.04}, "stiff_vibrations_per_cm": [2263, 2276], "bonded_neighbours_Å": {"Si169": "H170 1.47, H171 1.47, Cl172 2.04, Cl173 2.04", "Cl172": "Si169 2.04"}, "bader_charges_e": {"Si169": 2.75, "Cl172": -0.75}, "homo_lumo_gap_eV": {"r²SCAN+rVV10": 7.39, "HSE06-D3(BJ)": 8.03}}, {"state": "the adsorbed complex", "is": "a minimum off the path, the lowest that was found with the gas whole, which may lie at another site", "energy_eV": -0.25, "lengths_Å": {"Si169–Cl172": 2.04, "Si169–Cl166": 3.45, "Si169–Cl167": 3.46}, "stiff_vibrations_per_cm": [2193, 2293, 3586], "bonded_neighbours_Å": {"Cl166": "Al148 2.09", "Cl167": "Al150 2.09", "Si169": "H170 1.47, H171 1.48, Cl173 2.03, Cl172 2.04", "Cl172": "Si169 2.04"}, "bader_charges_e": {"Cl166": -0.79, "Cl167": -0.79, "Si169": 2.76, "Cl172": -0.75, "sum over the atoms from the gas": 0.0}, "gap_eV": {"r²SCAN+rVV10": 5.52, "HSE06-D3(BJ)": 6.38}, "dipole_e_Å": -0.01}, {"state": "the path's start", "is": "a minimum", "energy_eV": -0.17, "lengths_Å": {"H161–Cl172": 2.31, "Si169–O137": 5.08, "O143–H161": 0.98, "Si169–Cl172": 2.08}}, {"state": "saddle 1", "is": "a saddle", "energy_eV": 1.85, "lengths_Å": {"H161–Cl172": 1.9, "Si169–O137": 1.96, "O143–H161": 1.01, "Si169–Cl172": 2.35}, "angles_deg": {"O143–H161–Cl172": 171, "Si169–Cl172–H161": 84, "Cl172–Si169–O137": 82}, "stiff_vibrations_per_cm": [2116, 2353, 2896], "bonded_neighbours_Å": {"O137": "Al154 1.81, Al121 1.91, Si169 1.96", "O143": "H161 1.01, Al148 1.83, Al121 1.89, Al119 2.09", "H161": "O143 1.01", "Si169": "H170 1.46, H171 1.49, O137 1.96, Cl173 2.06, Cl172 2.35", "Cl172": "Si169 2.35, Al154 2.43"}, "bader_charges_e": {"O137": -1.65, "O143": -1.56, "H161": 0.65, "Si169": 2.74, "Cl172": -0.73}, "gap_eV": {"r²SCAN+rVV10": 4.92, "HSE06-D3(BJ)": 5.81}, "dipole_e_Å": -0.13, "other_bonds_since_the_reactants": "Al154–Cl172 formed, and Al115–O137 parted"}, {"state": "intermediate 1", "is": "a minimum", "energy_eV": 1.43, "lengths_Å": {"H161–Cl172": 1.91, "Si169–O137": 1.72, "O143–H161": 1.02, "Si169–Cl172": 2.6}, "stiff_vibrations_per_cm": [2103, 2339, 2780], "bonded_neighbours_Å": {"O137": "Si169 1.72, Al154 1.89, Al121 2.04", "O143": "H161 1.02, Al148 1.83, Al121 1.90, Al119 2.09", "H161": "O143 1.02", "Si169": "H170 1.46, H171 1.52, O137 1.72, Cl173 2.02, Cl172 2.60, Al151 2.95", "Cl172": "Al154 2.34, Si169 2.60"}, "bader_charges_e": {"O137": -1.66, "O143": -1.56, "H161": 0.65, "Si169": 2.82, "Cl172": -0.73}, "gap_eV": {"r²SCAN+rVV10": 5.56, "HSE06-D3(BJ)": 6.41}, "dipole_e_Å": 0.01, "other_bonds_since_the_reactants": "Al151–Si169, Al151–H171 and Al154–Cl172 formed, and Al115–O137 parted"}, {"state": "saddle 2", "is": "a saddle", "energy_eV": 1.73, "lengths_Å": {"H161–Cl172": 1.32, "Si169–O137": 1.68, "O143–H161": 1.76, "Si169–Cl172": 3.04}, "angles_deg": {"O143–H161–Cl172": 163, "Si169–Cl172–H161": 75, "Cl172–Si169–O137": 78}, "stiff_vibrations_per_cm": [2201, 2350, 2379], "bonded_neighbours_Å": {"O137": "Si169 1.68, Al154 1.81, Al121 2.23", "O143": "Al148 1.77, Al121 1.81, Al119 1.92", "H161": "Cl172 1.32", "Si169": "H170 1.46, H171 1.49, O137 1.68, Cl173 2.01, Al151 2.96", "Cl172": "H161 1.32, Al154 2.74"}, "bader_charges_e": {"O137": -1.66, "O143": -1.63, "H161": 0.41, "Si169": 2.85, "Cl172": -0.43}, "gap_eV": {"r²SCAN+rVV10": 5.56, "HSE06-D3(BJ)": 6.44}, "dipole_e_Å": 0.14, "other_bonds_since_the_reactants": "Al151–Si169, Al151–H171 and Al154–Cl172 formed, and Al115–O137 and Al121–O137 parted"}, {"state": "the path's end", "is": "a minimum", "energy_eV": 1.54, "lengths_Å": {"H161–Cl172": 1.31, "Si169–O137": 1.67, "O143–H161": 3.26, "Si169–Cl172": 3.22}, "stiff_vibrations_per_cm": [2197, 2359, 2565], "bonded_neighbours_Å": {"O137": "Si169 1.67, Al154 1.79, Al121 2.29", "O143": "Al148 1.74, Al121 1.77, Al119 1.87", "H161": "Cl172 1.31", "Si169": "H170 1.46, H171 1.49, O137 1.67, Cl173 2.01, Al151 2.98", "Cl172": "H161 1.31"}, "bader_charges_e": {"O137": -1.66, "O143": -1.65, "H161": 0.35, "Si169": 2.85, "Cl172": -0.37}, "gap_eV": {"r²SCAN+rVV10": 5.54, "HSE06-D3(BJ)": 6.42}, "dipole_e_Å": 0.15, "other_bonds_since_the_reactants": "Al151–Si169 and Al151–H171 formed, and Al115–O137 and Al121–O137 parted"}, {"state": "the surface after the step", "is": "a minimum", "lengths_Å": {"Si169–O137": 1.68}, "stiff_vibrations_per_cm": [2319, 2355], "bonded_neighbours_Å": {"O137": "Si169 1.68, Al154 1.81, Al121 2.13", "O143": "Al148 1.75, Al121 1.77, Al119 1.87", "Si169": "H170 1.46, H171 1.47, O137 1.68, Cl173 2.02"}, "bader_charges_e": {"O137": -1.67, "O143": -1.65, "Si169": 2.82}, "gap_eV": {"r²SCAN+rVV10": 5.39, "HSE06-D3(BJ)": 6.32}, "band_edges_from_the_vacuum_eV": {"r²SCAN+rVV10": {"highest_filled": -8.22, "lowest_empty": -2.84}, "HSE06-D3(BJ)": {"highest_filled": -8.9, "lowest_empty": -2.58}}, "dipole_e_Å": 0.15, "other_bonds_since_the_reactants": "Al151–H171 formed, and Al115–O137 parted"}, {"state": "the leaving gas", "is": "a molecule of HCl", "lengths_Å": {"H161–Cl172": 1.28}, "stiff_vibrations_per_cm": [2973], "bonded_neighbours_Å": {"H161": "Cl172 1.28", "Cl172": "H161 1.28"}, "bader_charges_e": {"H161": 0.3, "Cl172": -0.3}, "homo_lumo_gap_eV": {"r²SCAN+rVV10": 7.8, "HSE06-D3(BJ)": 8.31}}]}, "structures": {"about": "Positions in Å of the reacting groups and the atoms that hold them, with the vacuum along +z. The slab is periodic in its plane, so two bonded atoms may be printed a cell apart. The minima and saddles are r²SCAN+rVV10's.", "the path's start": "Al115 7.15 -1.04 14.00; Al119 6.25 3.63 14.02; Al121 8.14 1.48 14.36; O137 6.99 0.42 15.20; O143 7.82 3.08 15.43; Al148 9.20 4.22 15.89; Al151 10.03 -0.50 15.88; Al154 5.52 1.03 15.89; H161 7.24 3.02 16.22; Si169 7.51 2.51 19.81; H170 8.44 1.60 19.13; H171 6.42 1.85 20.53; Cl172 6.64 3.69 18.34; Cl173 8.52 3.71 21.10", "saddle 1": "Al115 7.17 -1.17 13.88; Al119 6.24 3.65 14.04; Al121 8.09 1.50 14.48; O137 6.97 0.71 15.81; O143 7.79 3.16 15.34; Al148 9.16 4.24 15.89; Al151 10.10 -0.53 15.87; Al154 5.29 1.28 16.15; H161 7.25 3.04 16.19; Si169 7.63 0.60 17.66; H170 8.86 1.36 17.48; H171 7.73 -0.86 17.38; Cl172 6.42 2.61 17.84; Cl173 7.28 0.26 19.66", "saddle 2": "Al115 7.18 -1.19 13.81; Al119 6.28 3.65 14.14; Al121 8.11 1.61 14.43; O137 6.92 0.74 16.11; O143 7.75 3.16 15.29; Al148 9.09 4.19 15.83; Al151 10.10 -0.47 15.94; Al154 5.21 1.32 16.25; H161 6.90 3.41 16.81; Si169 7.85 0.66 17.50; H170 8.70 1.82 17.71; H171 8.70 -0.54 17.25; Cl172 6.25 3.20 17.95; Cl173 6.94 0.05 19.19", "the path's end": "Al115 7.18 -1.19 13.81; Al119 6.30 3.64 14.17; Al121 8.12 1.62 14.40; O137 6.91 0.75 16.14; O143 7.76 3.14 15.23; Al148 9.04 4.17 15.82; Al151 10.10 -0.47 15.94; Al154 5.21 1.31 16.20; H161 7.44 3.96 18.37; Si169 7.84 0.66 17.52; H170 8.67 1.83 17.75; H171 8.72 -0.52 17.24; Cl172 6.31 3.31 18.52; Cl173 6.95 -0.04 19.18"}, "run_times": ["search for the step's paths with the learned potential PET-MAD and D3(BJ) (173 atoms): 6,357 s on 16 vCPUs (Intel Xeon).", "first guesses at the step's saddles with the learned potential PET-MAD and D3(BJ) (173 atoms): 541 s on 16 vCPUs (Intel Xeon).", "searches for saddles and their ends with a learned potential, and not DFT, 3 runs (173 atoms): 25 to 459 s each on one shared H100.", "turning groups about their bonds, with no energies: 4 s on 4 vCPUs (AMD EPYC).", "relaxations with a learned potential, and not DFT, 2 runs (171 to 173 atoms): 15 to 38 s each on one shared H100.", "checks of the proposed structures with the learned potential PET-MAD and D3(BJ), 2 runs (173 atoms): 95 to 823 s each on 8 vCPUs (AMD EPYC).", "r²SCAN+rVV10 relaxation in VASP, with the learned potential PET-MAD choosing the steps, 11 runs (168 to 173 atoms): 605 to 1,608 s each on 32 vCPUs (AMD EPYC, Intel Xeon).", "r²SCAN+rVV10 single point in VASP, after a rough start in RPBE, 16 runs (168 to 173 atoms): 303 to 1,963 s each on 32 vCPUs (AMD EPYC, Intel Xeon).", "r²SCAN+rVV10 relaxation of a molecule in VASP, with the learned potential PET-MAD choosing the steps, 2 runs (2 to 5 atoms): 93 to 144 s each on 8 vCPUs (AMD EPYC).", "r²SCAN+rVV10 single point of a molecule in VASP, after a rough start in RPBE, 2 runs (2 to 5 atoms): 125 to 129 s each on 8 vCPUs (AMD EPYC).", "r²SCAN+rVV10 search for saddles and their ends in VASP, with the learned potential PET-MAD choosing the steps (173 atoms): 37,231 s on 32 vCPUs (Intel Xeon).", "search for the lowest product with the learned potential PET-MAD and D3(BJ) (173 atoms): 862 s on 16 vCPUs (AMD EPYC).", "relaxations with the learned potential PET-MAD and D3(BJ) (171 atoms): 195 s on 16 vCPUs (AMD EPYC).", "rev-vdW-DF2 single point in VASP, after a rough start in RPBE, 8 runs (168 to 173 atoms): 335 to 956 s each on 16 vCPUs (AMD EPYC, Intel Xeon).", "RPBE single point in VASP, after a rough start in RPBE, 8 runs (168 to 173 atoms): 204 to 898 s each on 16 vCPUs (AMD EPYC, Intel Xeon).", "HSE06-D3(BJ) single point in VASP, after a rough start in RPBE, 8 runs (168 to 173 atoms): 735 to 1,953 s each on 32 vCPUs (AMD EPYC, Intel Xeon).", "rev-vdW-DF2 single point of a molecule in VASP, after a rough start in RPBE, 2 runs (2 to 5 atoms): 38 to 43 s each on 8 vCPUs (AMD EPYC, Intel Xeon).", "RPBE single point of a molecule in VASP, after a rough start in RPBE, 2 runs (2 to 5 atoms): 18 to 23 s each on 8 vCPUs (AMD EPYC).", "HSE06-D3(BJ) single point of a molecule in VASP, after a rough start in RPBE, 2 runs (2 to 5 atoms): 32 to 33 s each on 8 vCPUs (AMD EPYC).", "r²SCAN+rVV10 force constants by finite differences in VASP, 7 runs (168 to 173 atoms): 7,020 to 13,486 s each on 32 vCPUs (AMD EPYC, Intel Xeon).", "r²SCAN+rVV10 force constants by finite differences in VASP, 2 runs (2 to 5 atoms): 362 to 984 s each on 8 vCPUs (AMD EPYC, Intel Xeon)."]}